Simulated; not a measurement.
{"formula": "Sc4NiZn", "space_group": "F-43m", "property": "orbital make-up of the electronic states", "method": {"name": "r²SCAN, with Löwdin's projections of the states", "program": "our DFT code", "known_error": "In our tests on 61 crystals, our DFT code and VASP agreed within 0.05 eV on a centre and 1 point on a share nine times in ten, but another choice of orbitals often changes a share by 10 to 60% of itself, and typically moves a centre by 0.1 eV, or by 0.3 for an early metal's d and 0.7 for a metal's p."}, "notes": ["Our DFT code projects the states on free atoms' orbitals, made orthogonal by Löwdin's method, and our own script averages over energy, so counts and shares are approximate.", "A shell's centre is the mean energy of the middle 80% of its filled states, over all its element's atoms, and its marks are the means around their 10% and 90% points. Its count includes its share of the bonds, so a formally empty shell has one too.", "In our tests against measurement (in arXiv:1505.05245 and arXiv:2007.11150), r²SCAN put the d states of Zn and Cd 1.6 to 3.2 eV too high.", "Energies are from the Fermi level, and states are counted down to −12 eV, or −17 for Sc 3d and Zn 3d. A shell may have gaps between its marks, so its centre is a mean and needn't be a level. Weight in a distant band can pull a mark far out, and the centre too.", "Densities of states are of both spins, and are converged to about 5%, except beside narrow peaks and in dips. Those at the Fermi level are averaged over about 0.1 eV, so beside a steep edge they take in its tail.", "The rest of the states lies in shells that aren't named, such as most elements' outer s, or in no orbital, as between the atoms. Most metals' empty p shells aren't projected on, so their neighbours' counts and shares take in part of that weight.", "The d shell of Sc is wide enough to take in part of the neighbours' states, so its weight in the filled states and at the Fermi level can be too high."], "caution": "The crystal's structure or ground state is in some doubt; see the notes after the results.", "structure": {"cell": {"a": 12.361}, "sites": [["Sc", "16e", 0.1048, 0.1048, 0.1048], ["Sc", "24f", 0.3137, 0, 0], ["Sc", "24g", 0.5604, 0.25, 0.25], ["Ni", "16e", 0.8949, 0.8949, 0.8949], ["Zn", "16e", 0.3289, 0.3289, 0.3289]], "relaxed_in": "r²SCAN", "starting_structure": "a calculated one from the Alexandria database"}, "values": {"filled_shells": {"Sc 3d": {"electrons_per_atom": 1.9, "centre_eV": -1.27, "lower_mark_eV": -3.2, "upper_mark_eV": -0.2}, "Ni 3d": {"electrons_per_atom": 8.9, "centre_eV": -2.32, "lower_mark_eV": -2.7, "upper_mark_eV": -1.7}, "Zn 3d": {"electrons_per_atom": 9.9, "centre_eV": -7.08, "lower_mark_eV": -7.4, "upper_mark_eV": -6.9}}, "states_at_the_fermi_level_per_eV_per_atom": 1.02, "mean_states_per_eV_per_atom_in_ranges_from_the_fermi_level": {"−1.5 to 0 eV": 0.77, "−0.3 to 0 eV": 1.0, "0 to 0.3 eV": 0.88, "0 to 1.5 eV": 1.1}, "shares_at_the_fermi_level_percent": {"Sc 3d": 70, "Ni 3d": 4, "the rest": 25}, "states_at_the_fermi_level_per_eV_per_atom_of_its_element": {"Sc 3d": 1.07, "Ni 3d": 0.26, "Zn 3d": 0.015}}, "ground_state": {"method": "r²SCAN", "program": "our DFT code", "energy_above_hull_meV_per_atom": 7, "magnetic_order": "ferromagnetic", "kind_of_order_is_decided_in_this_method": false}, "notes_on_the_results": {"notes": ["Within 1.5 eV of the Fermi level the density of states, per eV and atom and averaged over about 0.1 eV, is highest (1.66) at the upper end of that range. Within 1.5 eV of the Fermi level it is lowest (0.38) at −1.30 eV.", "The remaining notes are on the crystal's structure and ground state.", "The magnetic order is undecided, since the lowest states are too close to rank with confidence. DFT often gives a metal weak moments that the real one lacks, so this one's may not be real."]}, "run_times": {"this_property": ["Our DFT code, r²SCAN single point with density of states (24 atoms, 5×5×5 k-mesh, 9×9×9 k-mesh for the density of states, spin-polarised): 76 s on 16 vCPUs (AMD EPYC)."]}}